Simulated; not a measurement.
{"formula": "Li8PbO6", "space_group": "R-3", "property": "point defect", "of": {"defect": "Li vacancy", "site": ["Li", "18f", 0.0199, 0.3712, 0.8787]}, "method": {"name": "r²SCAN supercell at one k-point, searched from several starting structures in PBEsol, corrected for its size, and set against HSE06's band edges", "program": "VASP 6.6.1, with our DFT code for the band edges and the permittivity, and pydefect 0.10.1 for the correction", "known_error": "This sort of defect wasn't checked systematically, but donors' levels deeper than 0.1 eV were 0.4 eV from measured ones on average, and anion vacancies' 0.6 eV, and localised holes were up to 0.8 eV too deep; formation energies were 0.5 eV off for Schottky and Frenkel pairs, nearly all in halides, and a like calculation of neutral oxygen vacancies was 0.8 eV off."}, "notes": ["Charges from +1 to −1 were calculated, in a supercell of 90 atoms whose images lie 9.9 Å apart. There, at one mean-value k-point, away from Γ, VASP relaxed twelve defect structures with PBEsol, and then, with r²SCAN, the best at each charge that the defect held. A relaxation stops, often at its first step in the second functional, once it is predicted to gain under 4 meV more in the first or 8 meV in the second, and that gain is counted. One that runs out of steps may have up to 50 meV left. The size correction (after Kumagai and Oba) uses a static permittivity of 11.9 to 12.2 by axis. Of two sites it is on the one that is lowest at a charge of −1, by 0.45 eV in PBEsol. Its other charges were started only there, and on another site its levels may differ.", "In such a compound of Pb, HSE06's gap may be too wide as well as too narrow, and the levels' depths err with it. The edges' error also passes into the formation energies of charged states, and of those with a shallow or localised carrier.", "The remaining notes are on the crystal's structure and ground state.", "The gap in r²SCAN is typically 20 to 30% too narrow, by our tests."], "caution": "Some of these results are doubtful; see the notes after them.", "values": {"host_band_gap_eV": 4.08, "stable_charges": [0, -1], "further_charges_may_be_stable": true, "transition_levels": [{"charges": "0/-1", "above_valence_band_eV": 1.15, "below_conduction_band_eV": 2.94, "kind": "hole localised at the defect"}], "formation_energy_with_fermi_level_at_valence_band_top_eV": {"+1": 1.92, "0": 1.56, "-1": 2.7}, "formation_energy_with_fermi_level_in_mid_gap_eV": 0.66, "growth_for_these_energies": {"favours_the_defect": "most", "chemical_potentials_from_elements_at_0_K_eV": {"Li": -2.45}, "in_equilibrium_with": ["O₂ gas at 1000 K and 1 bar", "solid Li₄PbO₄ from the Materials Project"]}, "opposite_growth": {"chemical_potentials_from_elements_at_0_K_eV": {"Li": -2.27}, "in_equilibrium_with": ["solid Li₂O from the Materials Project", "solid PbO from the Materials Project"], "adds_to_formation_energy_eV": 0.18}, "unpaired_electrons": {"0": 1, "-1": 0}, "capture_of_a_carrier": {"charge_before": 0, "captures": "electron", "zero_phonon_line_eV": 2.94, "relaxation_energy_eV": 1.2, "mean_phonon_energy_meV": 62, "huang_rhys_factor": 19.4, "classical_barrier_to_nonradiative_capture_eV": 0.63, "emission_peak_if_radiative_eV": 1.74, "emission_width_at_300_K_eV": 0.7}}, "structure": {"cell": {"a": 5.521, "c": 15.626}, "sites": [["Li", "6c", 0, 0, 0.3491], ["Li", "18f", 0.0199, 0.3712, 0.8787], ["Pb", "3a", 0, 0, 0], ["O", "18f", 0.0083, 0.3559, 0.7507]], "relaxed_in": "r²SCAN", "starting_structure": "a measured one from the Crystallography Open Database"}, "ground_state": {"method": "r²SCAN", "program": "our DFT code", "energy_above_hull_meV_per_atom": 0, "magnetic_order": "none"}, "notes_on_the_results": {"notes": ["Aligned by the mean electrostatic potential, HSE06's valence-band top lies 0.76 eV below r²SCAN's, and its conduction-band bottom 0.23 eV above r²SCAN's, whose gap is 3.10 eV with the supercell's settings. These values leave out spin–orbit coupling, which widens the ground state's gap by 0.02 eV. Unless it is said below, a deep level stays put while those edges move, so its depth changes by that edge's shift.", "At the level (0/−1) the hole is localised on a single O (one with 5 Li and 1 Pb neighbours). Its energy is taken from the orbital that it empties, in the distorted cell with that orbital filled, since r²SCAN would spread it out, and moves with the valence-band top from r²SCAN to HSE06. It isn't known whether the defect can turn positive, since no starting structure put a second hole into the first one's distortion.", "At a charge of −1, its 4 nearest O (at first 1.87 to 2.00 Å away) move about 0.15 Å outwards. At a charge of 0 the defect has the localised hole. 78% of its orbital is on one O, with 6% on another O nearby. The first O's 5 bonds to Li, of 1.85 to 2.14 Å, lengthen by between 0.04 and 0.20 Å, and its bond to Pb, of 2.16 Å, lengthens by 0.16 Å.", "At a charge of +1 it or the atoms near it can rearrange, but the best such structure that was found misses being stable by 0.36 eV where it comes nearest: its 4 nearest O (at first 1.87 to 2.00 Å away) move by up to 0.4 Å outwards and 0.8 Å inwards, and two O have formed a bond of 1.57 Å.", "At a charge of 0 the defect can capture an electron from the conduction-band bottom, which frees 2.94 eV. The atoms then move, by 2.2 amu^½ Å in mass-weighted distance, and give 1.20 eV to phonons, so the emission peaks at 1.74 eV. Of that relaxation, 0.42 eV is the correction for the cell's size, mostly for the ions' polarisation beyond it. The motion and its forces are only those within the cell. By the forces that set off that motion, the phonons' mean energy is 62 meV, and so the Huang–Rhys factor is 19. That makes the band 0.64 eV wide at half its height in the cold, and 0.70 eV at 300 K. The two states' parabolas cross 0.63 eV up, which is the classical barrier to capture without light. Any error in HSE06's gap passes into these energies. Stiff modes rule the phonons' mean energy, so the Huang–Rhys factor is a lower bound. The electron is taken from its band's edge, though by this method it first traps itself in this crystal, by 0.67 eV, which would lower the zero-phonon line by as much. In our tests in GaN, this method's emission peaks were 0.15 to 0.9 eV too low.", "With the Fermi level at the valence-band top, Pb on Li's site and a distant vacancy of Pb together cost 1.9 eV less, so there this vacancy may turn into such a pair. By this method a hole also traps itself in the perfect crystal, by 0.64 eV, so no more than the rest of its depth binds it to the defect.", "O₂ is taken as no richer than at 1000 K and 1 bar, and all else is at 0 K. With the Fermi level less than 1.38 eV below the conduction-band bottom its energy is below zero, so it would form until it had pushed the Fermi level back."]}, "run_times": {"this_property": ["Our DFT code, r²SCAN single point (15 atoms, 4×4×4 k-mesh): 6 s on 4 vCPUs (AMD EPYC).", "Our DFT code, HSE06 single point with band energies (15 atoms, 50 k-points, bands at 2 k-points): 29 s on 16 vCPUs (AMD EPYC).", "Our DFT code, r²SCAN single point with band energies (15 atoms, 196 k-points, bands at 4 k-points): 7 s on 4 vCPUs (AMD EPYC).", "Our DFT code, r²SCAN DFPT Γ-point phonons, permittivity and Born charges with their ground state (15 atoms, 4×4×4 k-mesh, further k-points of its own for the field's response): 15 s on 16 vCPUs (AMD EPYC).", "pydefect, finite-size charge corrections, 18 runs: 2 to 6 s each on 4 vCPUs (Intel Xeon), summing to 55 s.", "Its runs, timed or not, include those on the perfect crystal, and any on an element, but not those behind its hull of competing phases."]}}